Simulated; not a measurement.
{"formula": "Ba13Nb14O42", "space_group": "P-1", "property": "electric field gradients and quadrupole couplings", "method": {"name": "r²SCAN", "program": "dft", "known_error": "In our tests on 74 crystals, 83 quadrupole couplings of various elements lay typically 10% from the measured ones, and within 25% four times in five, though small ones can be far off."}, "caution": "Some of these results are doubtful; see the notes after them.", "values": {"sites": null}, "structure": {"cell": {"a": 9.135, "b": 10.01, "c": 11.557, "alpha": 73.25, "beta": 71.56, "gamma": 89.99}, "sites": [["Ba", "1a", 0, 0, 0], ["Ba", "2i", 0.1408, 0.2816, 0.1482], ["Ba", "2i", 0.1416, 0.2826, 0.6403], ["Ba", "2i", 0.2849, 0.5713, 0.2863], ["Ba", "2i", 0.2863, 0.572, 0.785], ["Ba", "2i", 0.4233, 0.8592, 0.4297], ["Ba", "2i", 0.4277, 0.8578, 0.9283], ["Nb", "1e", 0.5, 0.5, 0], ["Nb", "1h", 0.5, 0.5, 0.5], ["Nb", "2i", 0.0703, 0.6468, 0.5705], ["Nb", "2i", 0.071, 0.6429, 0.0718], ["Nb", "2i", 0.211, 0.9295, 0.2184], ["Nb", "2i", 0.2122, 0.9294, 0.7111], ["Nb", "2i", 0.3533, 0.2114, 0.359], ["Nb", "2i", 0.3572, 0.2134, 0.8572], ["O", "1c", 0, 0.5, 0], ["O", "1g", 0, 0.5, 0.5], ["O", "2i", 0.0001, 0.4999, 0.2499], ["O", "2i", 0.0004, 1.0001, 0.7533], ["O", "2i", 0.1425, 0.7857, 0.1432], ["O", "2i", 0.143, 0.2853, 0.8928], ["O", "2i", 0.1426, 0.7855, 0.8928], ["O", "2i", 0.1454, 0.29, 0.3913], ["O", "2i", 0.1446, 0.7825, 0.3913], ["O", "2i", 0.1452, 0.7822, 0.6449], ["O", "2i", 0.2854, 0.0715, 0.036], ["O", "2i", 0.2858, 0.0714, 0.7857], ["O", "2i", 0.2857, 0.5713, 0.0358], ["O", "2i", 0.2858, 0.5712, 0.5356], ["O", "2i", 0.2899, 0.0723, 0.2827], ["O", "2i", 0.2904, 0.0723, 0.5361], ["O", "2i", 0.4286, 0.3569, 0.1784], ["O", "2i", 0.4289, 0.3572, 0.4286], ["O", "2i", 0.4285, 0.3569, 0.9286], ["O", "2i", 0.4286, 0.357, 0.6787], ["O", "2i", 0.4285, 0.857, 0.6786], ["O", "2i", 0.4285, 0.8575, 0.1786]], "relaxed_in": "r²SCAN", "starting_structure": "a calculated one from the Materials Project"}, "ground_state": {"method": "r²SCAN", "program": "dft", "energy_above_hull_meV_per_atom": 0, "magnetic_order": "none"}, "notes_on_the_results": {"notes": ["The gradients are for atoms at rest. Vzz is the tensor's principal value of largest size, in 10²¹ V/m², and η its asymmetry. C_Q is the size of eQVzz/h, for ⁹³Nb, which has spin 9/2 and Q = −320 mb (Stone, IAEA, INDC(NDS)-0833, 2021). A site's number counts its element's sites in the structure's order. None is given as a value, since a gradient at Nb didn't settle.", "The gradient at Nb1 didn't settle, since its Vzz of about +0.23 changes by 0.20 on a coarser mesh of k-points.", "The gradient at Nb2 didn't settle, since its Vzz of about +0.39 changes by 0.18 on a coarser mesh of k-points.", "At Nb3, Vzz = +1.64 at 55° to its shortest bond (to O) and η = 0.14, so ⁹³Nb has C_Q = 12.7 MHz and its highest NQR line at 2.11 MHz. A coarser mesh of k-points changes it by 7%.", "The gradient at Nb4 didn't settle, since its Vzz of about −0.04 changes by 0.19 on a coarser mesh of k-points.", "At Nb5, Vzz = +1.75 at 56° to its shortest bond (to O) and η = 0.04, so ⁹³Nb has C_Q = 13.6 MHz and its highest NQR line at 2.26 MHz. A coarser mesh of k-points changes it by 9%.", "At Nb6, Vzz = +1.75 at 54° to its shortest bond (to O) and η = 0.07, so ⁹³Nb has C_Q = 13.5 MHz and its highest NQR line at 2.25 MHz. A coarser mesh of k-points changes it by 6%.", "At Nb7, Vzz = +1.70 at 55° to its shortest bond (to O) and η = 0.12, so ⁹³Nb has C_Q = 13.2 MHz and its highest NQR line at 2.19 MHz. A coarser mesh of k-points changes it by 9%.", "The gradient at Nb8 didn't settle, since its Vzz of about +0.20 changes by 0.18 on a coarser mesh of k-points.", "By Löwdin's projections, Nb5's d orbitals hold 3.31 electrons, and dxy + dx²−y² − (dxz + dyz)/2 − dz² is +0.06, with z along the axis of Vzz; Nb6's d orbitals hold 3.31 electrons, and dxy + dx²−y² − (dxz + dyz)/2 − dz² is +0.05, with z along the axis of Vzz; Nb7's d orbitals hold 3.31 electrons, and dxy + dx²−y² − (dxz + dyz)/2 − dz² is +0.06, with z along the axis of Vzz. These counts move charge from anions to cations, so they compare only between sites with like neighbours, and to about 0.03 electron. A positive imbalance makes Vzz more positive, but uneven p orbitals, which aren't counted, often outweigh it.", "Vzz at other sites: Ba1 −1.87, Ba2 −0.33, Ba3 −0.48, Ba4 −1.18, Ba5 −0.83, Ba6 −1.12, Ba7 −0.91, O1 +0.82, O2 +1.23, O3 +1.01, O4 −1.17, O5 +1.09, O6 +0.85, O7 +1.08, O8 −1.19, O9 −1.15, O10 −1.17, O11 +1.09, O12 +1.06, O13 +0.89, O14 +1.05, O15 −1.16, O16 −1.16, O17 +1.05, O18 +1.05, O19 +0.90, O20 +0.93, O21 +1.21, O22 +1.08.", "At another element's site that isn't called unsure, a coarser mesh of k-points may change the gradient by up to a quarter, or by 0.04 × 10²¹ V/m² where it is small."]}, "run_times": {"this_property": ["r²SCAN single point with electric field gradients, 2 runs (69 atoms): 65 s (60 k-points) and 2.2 min (120 k-points) on 16 vCPUs (AMD EPYC).", "r²SCAN single point (69 atoms, 96 k-points): 4.4 min on 16 vCPUs (AMD EPYC).", "Together these used 2.1 vCPU-hours."]}}